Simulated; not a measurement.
{"material": "amorphous Hf₆₀Ba₂₁La₁₉ oxide", "family": "optical oxide films and glasses", "design": {"base": "Hf", "second": "Ba", "second_percent": 21, "third": "La", "third_percent": 19, "fourth": null, "fourth_percent": 0}, "nominal_atomic_percent": {"Ba": 7.79, "Hf": 22.26, "La": 7.05, "O": 62.89}, "method": "One cell of this glass, which learned potentials quenched from the melt and DFT then relaxed. One cell's values scatter about the glass's. Springs kept the hot anions from pairing. So fast a quench leaves more disorder than a real glass has, and the composition may really crystallise or unmix. VASP then calculated the cells in r²SCAN+rVV10 at one k-point, without spin. A cell counts as relaxed if no force is over 0.15 eV/Å. A learned potential proposes how the ions follow a strain or a field, and directions in which it slides are pinned. That can leave one cell's modulus a fifth too high. The moduli are Voigt's averages, an upper bound. Neighbours are counted within 1.32 times the cation's usual distance to its three nearest anions, and their means are over the cations. The mean bond length averages each kind of bond's median. The formation energy is from the elements' crystals and molecules, whose runs had their own cutoff and k-meshes, with no correction. The electrons' responses are plain r²SCAN's. The spectrum is of independent electrons on a finer mesh, with the empty bands raised by HSE06's shift. Tauc's line is fitted where α is 30,000 to 200,000 per cm, and no gap is given where it ends well below the cells' lowest transitions. The index is at 633 nm, from ε∞ in a finite field, with that spectrum's dispersion.", "check_against_measurements": {"summary": "Against measurements on dense films and bulk glasses of oxides and oxynitrides, this method's mean error, and its root-mean-square error in a change, were: density 1% low and 5% (45 cases); Young's modulus 18% low and 21% (29 cases); index 1% high and 3% (34 cases); dielectric constant κ 3% low and 37% (76 cases); Tauc gap 13% low and 23% (31 cases, and 1 with no value). Over amorphous materials of all sorts, they were 1% high and 2% for 50 bond lengths, and 1% high and 13% for 53 coordination numbers. No formation energy or thermal conductivity was compared.", "properties": {"density": {"bar": "met", "least_change_taken_as_resolved": "12%"}, "Young's modulus": {"bar": "missed, with an error in a change of 21% (23% among films), against a bar of 11% and 64% for predicting no change", "least_change_taken_as_resolved": "26%"}, "refractive index": {"bar": "missed, with an error in a change of 4.1% among films, against a bar of 3.5% and 19% for predicting no change", "least_change_taken_as_resolved": "7%"}, "dielectric constant κ": {"bar": "missed, with an error in a change of 37% (45% among films), against a bar of 15% and 90% for predicting no change", "least_change_taken_as_resolved": "57%"}, "Tauc gap": {"bar": "missed, with an error in a change of 23%, against a bar of 9% and 39% for predicting no change", "least_change_taken_as_resolved": "26%"}, "mean bond length": {"bar": "missed, with an error in a change of 2.7% among films, against a bar of 2% and 22% for predicting no change", "least_change_taken_as_resolved": "4%"}, "mean coordination number": {"bar": "missed, with an error in a change of 13% (15% among films), against a bar of 10% and 69% for predicting no change", "least_change_taken_as_resolved": "17%"}}}, "atoms_in_the_cell": {"Ba": 8, "Hf": 22, "La": 8, "O": 64}, "density_g_per_cm3": 7.358, "youngs_modulus_gpa": 73.935, "mean_coordination": 6.263, "mean_bond_length_angstrom": 2.342, "formation_energy_ev_per_atom": -3.638, "static_dielectric_constant": 18.469, "refractive_index": 1.964, "tauc_gap_ev": 5.402, "bulk_modulus_gpa": 68.987, "shear_modulus_gpa": 27.976, "electronic_dielectric_constant": 3.756, "hse06_gap_between_levels_at_gamma_ev": 4.914, "failures": [], "structure_from_the_learned_potential": {"cubic_cell_side_angstrom": 11.759, "positions_angstrom": {"Ba": [[3.839, 9.572, 11.094], [5.073, 8.093, 6.79], [8.793, 9.725, 4.42], [1.66, 0.67, 2.193], [8.466, 8.86, 9.323], [10.874, 4.283, 8.228], [11.437, 8.974, 7.335], [7.612, 2.503, 5.759]], "Hf": [[2.258, 11.26, 6.965], [7.325, 3.063, 9.38], [3.788, 3.333, 7.806], [0.508, 7.805, 1.846], [6.948, 5.951, 3.49], [2.294, 5.977, 8.327], [2.134, 7.795, 5.053], [10.279, 0.666, 7.68], [7.968, 6.045, 6.595], [3.55, 6.845, 2.615], [4.448, 11.61, 4.835], [1.96, 1.025, 9.713], [9.863, 1.303, 2.611], [0.876, 7.644, 10.408], [6.562, 0.471, 2.689], [7.346, 11.325, 11.455], [5.288, 9.335, 2.798], [7.485, 7.554, 0.599], [1.55, 3.731, 11.447], [10.699, 6.091, 4.744], [4.566, 2.274, 11.476], [1.183, 4.686, 2.994]], "La": [[10.342, 1.781, 11.042], [4.357, 5.753, 10.94], [10.142, 5.195, 0.512], [0.803, 2.253, 5.5], [7.328, 3.439, 1.163], [5.218, 0.211, 8.763], [10.528, 9.933, 0.17], [4.425, 3.514, 3.749]], "O": [[3.405, 3.578, 0.706], [9.996, 6.031, 6.653], [10.317, 2.163, 6.425], [2.636, 0.564, 5.182], [9.432, 10.736, 7.08], [1.974, 8.304, 3.087], [0.493, 3.797, 1.387], [1.19, 1.634, 11.478], [0.133, 7.585, 5.171], [8.72, 6.455, 4.479], [8.347, 0.6, 3.793], [8.587, 3.553, 10.894], [7.568, 7.76, 7.302], [2.568, 5.84, 4.138], [2.265, 10.895, 8.971], [2.049, 9.472, 6.122], [9.572, 3.053, 1.803], [5.69, 2.416, 8.217], [6.903, 8.011, 2.716], [4.279, 8.162, 4.229], [8.962, 7.008, 11.222], [6.318, 10.389, 9.957], [0.353, 0.013, 6.794], [4.207, 5.175, 8.647], [6.324, 5.958, 5.438], [1.252, 8.975, 0.28], [4.482, 10.865, 6.718], [11.451, 1.289, 3.745], [5.798, 3.805, 10.877], [11.247, 8.988, 9.866], [8.743, 1.803, 8.673], [11.726, 4.403, 4.698], [5.106, 5.587, 2.552], [4.273, 3.386, 5.942], [3.781, 0.498, 10.772], [11.669, 1.149, 9.159], [2.14, 3.001, 3.569], [1.847, 4.131, 7.59], [5.427, 1.903, 1.619], [9.142, 11.438, 10.602], [2.095, 6.045, 1.557], [6.064, 10.756, 1.384], [6.303, 10.568, 4.149], [4.346, 8.238, 1.406], [11.643, 6.818, 0.131], [11.329, 6.122, 2.755], [3.044, 2.845, 9.973], [1.996, 5.427, 10.447], [5.576, 1.386, 4.322], [0.434, 6.71, 8.609], [2.858, 6.916, 6.693], [8.147, 9.476, 0.334], [3.923, 10.905, 3.075], [10.754, 8.983, 2.297], [7.979, 0.905, 1.258], [10.819, 0.307, 1.197], [7.016, 3.909, 3.563], [6.029, 7.33, 11.091], [2.927, 1.381, 7.846], [7.793, 4.476, 7.892], [6.46, 1.327, 10.625], [2.847, 7.666, 9.683], [7.875, 5.745, 1.605], [11.404, 3.862, 10.651]]}}, "structure_relaxed_by_dft": {"cubic_cell_side_angstrom": 11.735, "positions_angstrom": {"Ba": [[3.832, 9.582, 11.063], [5.009, 8.053, 6.848], [8.786, 9.456, 4.008], [1.642, 0.617, 2.197], [8.412, 8.923, 9.256], [10.793, 4.267, 8.208], [11.336, 8.906, 7.276], [7.555, 2.442, 5.794]], "Hf": [[2.249, 11.204, 6.986], [7.322, 3.079, 9.389], [3.798, 3.303, 7.787], [0.523, 7.762, 1.797], [6.928, 5.949, 3.47], [2.284, 5.922, 8.288], [2.134, 7.774, 5.028], [10.275, 0.652, 7.74], [7.918, 6.034, 6.571], [3.536, 6.813, 2.592], [4.422, 11.548, 4.833], [1.983, 1.039, 9.725], [9.839, 1.284, 2.623], [0.924, 7.639, 10.34], [6.536, 0.48, 2.707], [7.334, 11.328, 11.465], [5.23, 9.327, 2.766], [7.49, 7.562, 0.573], [1.566, 3.764, 11.434], [10.659, 6.074, 4.732], [4.569, 2.297, 11.482], [1.155, 4.666, 3.009]], "La": [[10.342, 1.8, 11.059], [4.385, 5.77, 10.891], [10.142, 5.199, 0.5], [0.803, 2.226, 5.517], [7.333, 3.433, 1.187], [5.195, 0.206, 8.765], [10.501, 9.88, 0.096], [4.399, 3.511, 3.722]], "O": [[3.418, 3.635, 0.713], [9.951, 6.06, 6.639], [10.29, 2.141, 6.447], [2.609, 0.527, 5.207], [9.401, 10.681, 7.307], [1.969, 8.269, 3.058], [0.477, 3.825, 1.371], [1.208, 1.668, 11.491], [0.125, 7.569, 5.111], [8.689, 6.508, 4.456], [8.312, 0.6, 3.794], [8.588, 3.602, 10.882], [7.486, 7.711, 7.334], [2.573, 5.787, 4.103], [2.334, 10.882, 8.998], [2.055, 9.414, 6.143], [9.588, 3.03, 1.781], [5.697, 2.396, 8.198], [6.897, 8.02, 2.696], [4.246, 8.13, 4.202], [9.004, 7.095, 11.2], [6.307, 10.384, 9.966], [0.342, 11.718, 6.836], [4.209, 5.157, 8.603], [6.282, 5.984, 5.401], [1.279, 8.96, 0.263], [4.476, 10.829, 6.729], [11.434, 1.276, 3.747], [5.807, 3.827, 10.864], [11.276, 8.991, 9.801], [8.764, 1.838, 8.721], [11.682, 4.385, 4.706], [5.108, 5.564, 2.527], [4.273, 3.372, 5.926], [3.774, 0.519, 10.814], [11.674, 1.148, 9.188], [2.123, 2.977, 3.541], [1.835, 4.069, 7.585], [5.407, 1.939, 1.644], [9.124, 11.436, 10.596], [2.056, 6.037, 1.543], [6.012, 10.759, 1.377], [6.248, 10.535, 4.116], [4.35, 8.182, 1.366], [11.645, 6.813, 0.08], [11.277, 6.111, 2.738], [3.06, 2.854, 9.971], [2.032, 5.465, 10.421], [5.53, 1.368, 4.326], [0.433, 6.675, 8.573], [2.832, 6.834, 6.632], [8.134, 9.506, 0.426], [3.855, 10.861, 3.065], [10.706, 8.924, 2.242], [7.956, 0.928, 1.269], [10.782, 0.268, 1.208], [7.048, 3.917, 3.581], [6.059, 7.356, 11.005], [2.917, 1.376, 7.845], [7.771, 4.458, 7.864], [6.45, 1.355, 10.632], [2.888, 7.669, 9.583], [7.865, 5.757, 1.576], [11.415, 3.897, 10.609]]}}, "run_times": ["melt and quench on the learned potential PET-MAD-S 1.6 (with VASP's single points, to correct its pressure), 6 runs (97 to 102 atoms): 7,905 to 15,124 s each on 4 vCPUs (AMD EPYC).", "r²SCAN+rVV10 relaxation in VASP, 6 runs (97 to 102 atoms): 561 to 1,991 s each on 16 vCPUs (AMD EPYC, Intel Xeon).", "r²SCAN response to a field in VASP, 4 runs (97 to 102 atoms): 2,938 to 3,536 s each on 16 vCPUs (AMD EPYC, Intel Xeon).", "r²SCAN+rVV10 force constants in VASP, 4 runs (97 to 102 atoms): 623 to 1,901 s each on 16 vCPUs (AMD EPYC, Intel Xeon).", "r²SCAN+rVV10 elastic constants in VASP, 6 runs (97 to 102 atoms): 1,389 to 4,612 s each on 16 vCPUs (AMD EPYC, Intel Xeon).", "HSE06 levels in VASP, 4 runs (97 to 102 atoms): 349 to 463 s each on 16 vCPUs (AMD EPYC, Intel Xeon).", "r²SCAN optical spectrum in VASP, 4 runs (97 to 102 atoms): 898 to 2,096 s each on 16 vCPUs (AMD EPYC, Intel Xeon)."]}